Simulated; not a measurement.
{"step": "Ir(CH2CHCH2)(CO)3* → Ir(CH2CHCH)(CO)3* + H*", "face": "Ir(111)", "about": "Part of a network of reactions for the thermal atomic layer deposition of Ir on itself. The slab was cut from the crystal at rev-vdW-DF2's lattice (a = 3.859 Å), and is 11.1 Å thick, with its lowest 67% of atoms held. In rev-vdW-DF2's tests of this slab with Cl, CO and an adatom, a finer k-mesh than the energies' moved an energy of adsorption by up to 0.02 eV (1.0%), a wider cell (where the site was the same) by 0.05 eV (2.3%), and more held layers by 0.06 eV (2.9%), where the percentages are of those energies' mean size.", "method": "Plane-wave PAW DFT in our DFT code. rev-vdW-DF2 made the structures and vibrations, from starts that learned potentials proposed, and r²SCAN+rVV10, optB88-vdW and RPBE are single points on those structures. optB88-vdW is close kin to rev-vdW-DF2, so their agreement shows little, and RPBE has no dispersion, so it binds large fragments too weakly. A star marks what is adsorbed. Each fragment is alone in its cell on a clean face, where a film that grows is crowded and rough. Energies are electronic, with no zero-point energy unless they say so. The slab is Ir150, with its lowest 100 atoms held, in a cell of 1.61 nm² by 30 Å, with a dipole correction. Its k-mesh is 2×2 shifted for structures and 3×3 shifted for energies, which are extrapolated from a Gaussian smearing of 0.2 eV. Each energy had a search for lower electronic states. rev-vdW-DF2's also tested for a magnet, and the other methods have spin only where it found one. Wavenumbers are with the slab held still, so by the reduced mass the stretch of a bond to one of its atoms is too low, by up to about half where that atom is much the lighter. Reactants and products are each at their lowest found, and apart, from runs that aren't among those timed here. For a metal complex that any cycle doses, a whole silane, H2, O2, O3 and N2O, that is only among the forms in which it lands from the gas. Free molecules and solids were relaxed in rev-vdW-DF2 too, in cells and meshes of their own, and each method has one cutoff for them and the slab. Atoms count as bonded within 1.22 times the sum of their covalent radii plus 0.1 Å, and hollows of different stacking aren't told apart.", "search": "The learned potential PET-MAD began 18 scans and 40 guesses with the bonds half made, and refined the lowest, which it also tried at 24 other places. Another learned potential climbed from 32 copies of the lowest tops. A second search began from a low pose of Ir(CH2CHCH2)(CO)3* that DFT had relaxed, and DFT also tried pulling that apart. DFT tried 6 of the lowest paths, and a lower one may exist. Moves between sites and conformers are taken to be faster than the step. One calculator jumped between all these structures, which is the likely cause of any warning on its trajectory's energy.", "known_errors": ["Against 15 barriers of small molecules on Ru, Rh, Ir and NiAl, derived from measurements (three are those of functionals that match molecular beams, one of them RPBE), the mean absolute error was 0.41 eV (46% of the mean size) in rev-vdW-DF2, 0.50 (55%) in r²SCAN+rVV10, 0.35 (39%) in optB88-vdW and 0.16 (18%) in RPBE. On average rev-vdW-DF2 put the 7 from the gas 0.56 eV (77%) too low, the 5 splittings on the surface 0.29 eV (31%) too low and the 3 recombinations 0.28 eV (22%) too high. In rev-vdW-DF2, 29 differences between them of over 0.2 eV (0.87 on average) were 58% off, and 86% had the right sign. So rev-vdW-DF2 missed our pass mark (0.2 eV and 25%, with differences under 50% off and 85% right in sign). RPBE met it. Trends between faces are barely tested. No measured case had a halogen, a precursor or a large ligand, or was on Mo or a silicide.", "In all 26 whole reactions that were checked against tabulated enthalpies (of metal halides, carbonyls and RuO₄), all four methods put the way from the gaseous precursor to the film too far uphill, by a mean 1.6 to 1.9 eV a molecule (47% to 57% of the mean size). Their spread doesn't show this error, and how it's shared among the steps is unknown.", "A random 162 steps were searched again on PET-MAD alone, about three times as hard and from another seed. In rev-vdW-DF2 its top was over 0.1 eV lower (about 14% of a typical barrier) in 24, and that much higher in 11. Only 10 of the lower ones were converged saddles that lead to the products, and those were at most 0.5 eV lower.", "As a test of the program alone, VASP made r²SCAN+rVV10 single points on the same structures for 1099 steps of smaller fragments without spin. Its barriers differed from our DFT code's by a mean 0.004 eV (0.6% of their mean size), and by at most 0.03."], "outcome": "The top is a saddle that was converged on DFT's forces, with a negative curvature along its mode. DFT relaxations from its two sides gave the structures before and after it. Those could stop at 0.05 eV/Å, so either may be a shelf and no true minimum.", "top_above_the_reactants_eV": {"rev-vdW-DF2": 0.66, "r²SCAN+rVV10": 0.59, "optB88-vdW": 0.77, "RPBE": 0.83, "range": "0.24 eV, 34% of their mean size (0.18 eV without RPBE)"}, "top_above_the_free_molecule_eV": {"rev-vdW-DF2": -3.26, "r²SCAN+rVV10": -3.98, "optB88-vdW": -3.02, "RPBE": -0.97, "range": "3.01 eV, 107% of their mean size (0.96 eV without RPBE)", "signs": "agree"}, "reaction_energy_eV": {"rev-vdW-DF2": 0.03, "r²SCAN+rVV10": -0.03, "optB88-vdW": 0.04, "RPBE": 0.11, "range": "0.14 eV, of values near zero (0.07 eV without RPBE)", "signs": "too near zero to tell"}, "rates": {"about": "By transition-state theory, at kT/h over the highest in free energy of the top and the two sides, with no tunnelling, diffusion or count of equivalent paths. Where two fragments meet, a constant is per site, and is to be multiplied by both coverages. The adsorbate's atoms vibrate harmonically on a rigid slab, with imaginary modes and those under 50 cm⁻¹ raised to that, which understates the entropy of what is loosely bound.", "°C": [200, 300, 400], "forward": {"rev-vdW-DF2_zero_point_change_to_the_top_eV": -0.18, "rev-vdW-DF2_prefactor_over_the_top_at_300_°C_per_s": "9.0e+12", "log10_rate_constant_per_s": {"rev-vdW-DF2": [7.8, 8.8, 9.5], "r²SCAN+rVV10": [8.5, 9.4, 10.0], "optB88-vdW": [6.6, 7.8, 8.6], "RPBE": [6.0, 7.2, 8.2], "range": [2.5, 2.2, 1.8], "range_without_RPBE": [1.9, 1.6, 1.4]}}, "backward": {"rev-vdW-DF2_zero_point_change_to_the_top_eV": -0.07, "rev-vdW-DF2_prefactor_over_the_top_at_300_°C_per_s": "1.9e+12", "log10_rate_constant_per_s": {"rev-vdW-DF2": [6.3, 7.4, 8.1], "r²SCAN+rVV10": [6.4, 7.4, 8.2], "optB88-vdW": [5.2, 6.4, 7.3], "RPBE": [5.3, 6.5, 7.4], "range": [1.2, 1.0, 0.9], "range_without_RPBE": [1.2, 1.0, 0.9]}}, "from_the_gas": {"about": "Of an ideal gas that is trapped at every collision, and then either leaves or takes this step, on 15 sites a nm².", "collisions_per_site_and_s_at_10_Pa": [4500.0, 4100.0, 3800.0], "log10_chance_per_collision": {"rev-vdW-DF2": [0.0, 0.0, 0.0], "r²SCAN+rVV10": [0.0, 0.0, 0.0], "optB88-vdW": [0.0, 0.0, 0.0], "RPBE": [0.0, 0.0, 0.0], "range": [0.0, 0.0, 0.0], "range_without_RPBE": [0.0, 0.0, 0.0]}}}, "in_rev-vdW-DF2": {"apart": {"Ir(CH2CHCH2)(CO)3*": "Ir to 3 Ir; C to 1 Ir (×2); C to 3 Ir", "Ir(CH2CHCH)(CO)3*": "Ir to 3 Ir; C to 1 Ir (×4)", "H*": "H to 1 Ir"}, "along_the_path": {"before": {"eV_against_the_top_on_the_structures_mesh": -0.14, "parting_C7–H8_Å": 1.15, "bonded": "Ir to 3 Ir; C to 1 Ir (×2); C to 2 Ir; C to 3 Ir"}, "top": {"eV_against_the_top_on_the_structures_mesh": 0.0, "parting_C7–H8_Å": 1.47, "bonded": "Ir to 3 Ir; C to 1 Ir (×2); C to 2 Ir; H to 1 Ir; C to 3 Ir"}, "after": {"eV_against_the_top_on_the_structures_mesh": -0.45, "parting_C7–H8_Å": 2.65, "bonded": "Ir to 3 Ir; C to 1 Ir (×2); C to 2 Ir; H to 2 Ir; C to 3 Ir"}}, "at_the_top": {"bonds_to_the_slab_Å": {"Ir1–Ir(s)": [2.64, 2.77, 2.89], "C5–Ir(s)": [2.32], "C7–Ir(s)": [2.08, 2.23], "H8–Ir(s)": [1.67], "C12–Ir(s)": [2.02], "C14–Ir(s)": [2.04, 2.08, 2.18]}, "own_bonds_Å": {"Ir1–C2": 2.11, "C2–C5": 1.47, "C5–C7": 1.44, "Ir1–C10": 1.86, "C10–O11": 1.15, "Ir1–C12": 1.98, "C12–O13": 1.19, "C14–O15": 1.24}, "bader_charge_e": -0.39, "bader_charges_e": {"Ir1": 0.6, "C2": -0.09, "C5": -0.06, "C7": -0.24, "C10": 0.98, "O11": -1.08, "C12": 0.8, "O13": -1.1, "C14": 0.57, "O15": -1.06}, "work_function_eV": {"clean": 5.75, "with_it": 5.43}, "d_band_centre_of_the_bonded_atoms_when_clean_eV": -2.13, "largest_move_of_a_slab_atom_Å": 0.27, "wavenumbers_cm-1": "743i 53 54 58 82 92 123 132 156 194 215 239 259 303 323 381 385 409 440 453 474 503 510 515 559 586 636 777 828 928 985 1045 1081 1157 1198 1341 1418 1480 1747 1900 2010 2893 2979 3006 3060", "structure_Å": "Ir1 0.00 0.00 2.35; C2 -0.22 -1.73 3.54; H3 0.63 -1.80 4.23; H4 -1.18 -1.67 4.07; C5 -0.18 -2.73 2.46; H6 0.68 -3.41 2.43; C7 -1.38 -3.12 1.78; H8 -1.55 -4.58 1.81; H9 -2.31 -2.72 2.23; C10 0.13 1.19 3.78; O11 0.21 1.97 4.63; C12 -1.95 0.28 2.15; O13 -2.89 0.32 2.88; C14 2.61 -0.44 1.42; O15 2.34 -0.44 2.63; Ir(s) -0.20 -1.99 0.27; Ir(s) -1.64 0.42 0.16; Ir(s) 1.17 0.40 0.02; Ir(s) -1.58 -4.40 0.15; Ir(s) 2.56 -2.03 0.07; Ir(s) 3.92 0.39 0.10"}}, "notes": ["Whatever has over nine atoms other than H is in a wider cell than the rest. Each energy is taken against its own cell's clean slab."], "doubts": ["Some of these results are doubtful; see the notes after them."], "notes_on_the_results": {"doubts": ["Ir(CH2CHCH2)(CO)3* has a ligand that touches its Ir only by another atom than the usual C, which is 2.81 Å away.", "Ir(CH2CHCH2)(CO)3* is 0.35 eV higher in rev-vdW-DF2 in the lowest pose found with no bond past the usual limit.", "On PET-MAD the molecule broke as it landed in 58 of 112 tries, so it probably also has a faster way to split than this one."]}, "run_times": ["a search for a fragment's poses with the learned potential PET-MAD (165 atoms): 4,742 s on 16 vCPUs (AMD EPYC).", "a search for a step's saddles with the learned potential PET-MAD, 2 runs (165 atoms): 1,972 to 4,773 s each on 16 vCPUs (AMD EPYC).", "rev-vdW-DF2 search for a saddle and its ends in our DFT code, with the learned potential PET-MAD choosing the steps, 4 runs (165 atoms): 2,401 to 36,175 s each on 16 vCPUs (AMD EPYC, Intel Xeon).", "rev-vdW-DF2 relaxation of a slab in our DFT code (150 atoms): 177 s on 16 vCPUs (AMD EPYC).", "a run of our DFT code that needed more memory, 2 runs (150 to 165 atoms): 260 to 308 s each on 16 vCPUs (AMD EPYC).", "rev-vdW-DF2 single point on a slab in our DFT code, with a search for lower electronic states, 2 runs (150 to 165 atoms): 962 to 1,602 s each on 32 vCPUs (AMD EPYC, Intel Xeon).", "r²SCAN+rVV10 single point on a slab in our DFT code, with a search for lower electronic states, 2 runs (150 to 165 atoms): 475 to 906 s each on 16 vCPUs (AMD EPYC, Intel Xeon).", "optB88-vdW single point on a slab in our DFT code, with a search for lower electronic states, 2 runs (150 to 165 atoms): 189 to 373 s each on 16 vCPUs (AMD EPYC).", "RPBE single point on a slab in our DFT code, with a search for lower electronic states, 2 runs (150 to 165 atoms): 123 to 536 s each on 16 vCPUs (AMD EPYC, Intel Xeon).", "rev-vdW-DF2 single point on a slab in our DFT code, with a search for lower electronic states (150 atoms): 111 s on 16 vCPUs (AMD EPYC).", "searches for saddles and their ends with a learned potential, and not DFT (165 atoms): 26 s on one shared H100.", "rev-vdW-DF2 force constants of an adsorbate by finite differences in our DFT code, 3 runs (165 atoms): 1,751 to 1,944 s each on 16 vCPUs (AMD EPYC)."]}